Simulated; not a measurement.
{"formula": "Cd2Si(P2O7)2", "space_group": "C2/c", "property": "relaxed structure and formation energy", "method": {"name": "r²SCAN", "program": "dft", "known_error": "On oxides and halides in our tests, it missed measured formation enthalpies by 0.07 eV per atom and volumes by 1% on average. Its competing phases and elements may have used any of our builds. Put on one zero, their energies agreed within 0.13 meV per atom in nine of ten, but about one magnetic run in fifty ended in another state."}, "notes": ["A learned potential took the relaxation's first steps, and DFT finished it. No distortion of lower symmetry was looked for, except any that an order of spins or orbitals brings, so the crystal may be unstable against one.", "The hull is built from a list of measured and predicted phases of these elements, in the same method. Most of those were relaxed by a learned potential and then loosely by DFT, which in a few left the potential's cell as it was.", "A label such as P1 counts that element's sites, in the structure's order.", "The relaxed crystal is itself among the listed phases, one from the Materials Project.", "The gap in r²SCAN is typically 20 to 30% too narrow, by our tests."], "caution": "Some of these results are doubtful; see the notes after them.", "values": {"formation_energy_eV_per_atom": -2.305, "energy_above_hull_meV_per_atom": 4, "cohesive_energy_eV_per_atom": 5.17, "band_gap_eV": 4.98, "gap_is_direct": false, "least_direct_gap_eV": 5.05, "density_g_per_cm3": 3.65, "volume_Å3_per_atom": 13.01, "magnetic_order": "none", "dimensions_of_bonding": 3, "is_polar": false, "nearest_neighbours_Å": {"P–O": 1.49, "Si–O": 1.6, "Cd–O": 2.19}, "neighbours": {"Cd": "6 O at 2.19 to 2.35 Å [CdO₆ octahedron, angles 84 to 101°]", "Si": "4 O (2 at 1.60 and 2 at 1.61 Å) [SiO₄ tetrahedron]", "P1 and P2": "4 O at 1.49 to 1.60 Å", "O1 and O2": "1 P at 1.56 to 1.57 Å and 1 Si at 1.60 to 1.61 Å (P–O–Si 143 to 171°)", "O3": "2 P at 1.60 Å (131° apart)", "O4 and O5": "1 P at 1.49 Å and 1 Cd at 2.19 to 2.21 Å (P–O–Cd 130 to 135°)", "O6 and O7": "1 P at 1.51 to 1.52 Å and 2 Cd at 2.32 to 2.35 Å"}, "shortest_distances_of_other_pairs_Å": {"Cd–Cd": 3.49}, "lowest_mixture_of_other_formulas": [{"formula": "Cd2P2O7", "space_group": "P-1", "share_of_atoms": 0.524, "formation_energy_eV_per_atom": -2.128, "structure_is_from": "the Materials Project"}, {"formula": "SiP2O7", "space_group": "P2_1/c", "share_of_atoms": 0.476, "formation_energy_eV_per_atom": -2.508, "structure_is_from": "the Materials Project"}], "energy_above_that_mixture_meV_per_atom": 4}, "structure": {"cell": {"a": 17.321, "b": 5.171, "c": 12.545, "beta": 103.38}, "sites": [["Cd", "8f", 0.2446, 0.1561, 0.1317], ["Si", "4e", 0, 0.8588, 0.25], ["P", "8f", 0.118, 0.3543, 0.6295], ["P", "8f", 0.1314, 0.1746, 0.4139], ["O", "8f", 0.0415, 0.3237, 0.6751], ["O", "8f", 0.0636, 0.04, 0.3285], ["O", "8f", 0.089, 0.2114, 0.5139], ["O", "8f", 0.1323, 0.3663, 0.1146], ["O", "8f", 0.1476, 0.431, 0.3704], ["O", "8f", 0.1863, 0.1993, 0.6974], ["O", "8f", 0.2, 0.0086, 0.9508]], "relaxed_in": "r²SCAN", "before_relaxation": {"source": "a calculated one from the Materials Project", "space_group": "C2/c", "cell": {"a": 17.49, "b": 5.261, "c": 12.689, "beta": 103.27}, "sites": [["Cd", "8f", 0.2446, 0.1556, 0.1318], ["Si", "4e", 0, 0.861, 0.25], ["P", "8f", 0.118, 0.3533, 0.6295], ["P", "8f", 0.131, 0.1728, 0.4142], ["O", "8f", 0.0418, 0.3209, 0.6757], ["O", "8f", 0.0627, 0.0409, 0.3296], ["O", "8f", 0.0887, 0.2118, 0.5142], ["O", "8f", 0.1319, 0.3694, 0.1151], ["O", "8f", 0.1478, 0.4256, 0.3704], ["O", "8f", 0.1863, 0.1996, 0.697], ["O", "8f", 0.1988, 0.0116, 0.9509]]}}, "notes_on_the_results": {"notes": ["Through its 6 O, Cd shares an edge with 1 Cd, and corners with 2 Cd (Cd–O–Cd 114°) and 6 P. Through its 4 O, Si shares corners with 4 P. Through its 4 O, each P shares corners with 3 Cd, 1 Si and 1 P (P–O–P 131°).", "The formation energy is relative to hcp Cd, diamond Si, black P (measured enthalpies usually start from red P or else from white P, which lies higher) and O₂ molecules.", "Learned potentials relaxed some other structures of this formula and put them higher, and DFT didn't calculate them, so one may still be lower.", "No moments survive from a start with parallel spins.", "The band gap is indirect, from the zone-boundary point k = (0.5, 0.5, 0) to Γ. The least direct gap lies at Γ. Here k is in the reciprocal axes of the conventional cell."]}, "run_times": {"relaxation_and_ground_state": ["The learned potential PET-MAD, first guess at the structure, which DFT may not use (42 atoms): 18 s on 4 vCPUs (AMD EPYC).", "r²SCAN single point, 2 runs (42 atoms): 25 s (25 k-points, spin-polarised) and 45 s (80 k-points) on 4 vCPUs (AMD EPYC 9R45).", "r²SCAN relaxation (42 atoms, 25 k-points, 6 steps): 22 s on 4 vCPUs (AMD EPYC 9R45).", "r²SCAN single point with band energies, 2 runs (42 atoms, 25 k-points): 20 s (bands at 20 k-points) and 88 s (bands at 63 k-points) on 4 vCPUs.", "Together these used 15 vCPU-minutes."]}}